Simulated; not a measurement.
{"molecule": "Ir(C2H4)(CO)", "what": "How carbonyl(ethylene)iridium ionises, takes up an electron and breaks into ions, in the gas", "formula": "C3H4IrO", "ligands": {"C2H4": "ethylene", "CO": "carbonyl"}, "about": "Each species is calculated as one molecule in vacuum, in its lowest form found. Molecules are chosen to fill series, and some have never been made.", "series": ["The ions of M(C2H4)(CO), in the gas", "The ions of Ir(CO)L (L neutral), in the gas", "The ions of Ir(C2H4)₂₋ₙ(CO)ₙ, in the gas", "Ions by the loss of C2H4 from M(C2H4)(CO), in the gas", "Ions by the loss of L from Ir(CO)L (L neutral), in the gas", "Ions by the loss of CO from M(C2H4)(CO), in the gas", "Ions by the loss of CO from Ir(CO)L (L neutral), in the gas"], "method": {"program": "PySCF 2.15.1, with density fitting. Our own code converges most of its orbitals, by direct minimisation, moves the atoms, and does some of its sums in a faster order.", "structures": "Relaxed in ωB97X-D3(BJ) and def2-TZVP (def2-SVP on C and H past 12 atoms), with core potentials beyond Kr, and with diffuse s and p functions for an anion. Differences of its forces gave the harmonic vibrations. Hirshfeld's charges and spins rest on spherical, spin-restricted Hartree–Fock atoms in their ground configurations, with fractional fillings.", "search": "A neutral's shapes, conformers and spins were searched with the learned potential OrbMol-v2, and then with DFT. Each ion was relaxed in its likely spins, first in def2-SVP, from the neutral's structure, from forms that the potential proposed and, with up to 8 atoms, from stretched and bent ones. It's the lowest form that any start reached, even if its bonds changed. Other isomers weren't searched for, and may lie lower.", "energies": "Differences of single points on those structures, with all electrons and scalar relativity (X2C), in x2c-TZVPPall with diffuse s, p and d functions (on H, x2c-TZVPall with a diffuse s). Each electronic state is the lowest found in ωB97X-D3(BJ), and the other methods start from it. Open shells are unrestricted, and so is a singlet where that was found to lower it. The main method is ωB97M-V, whose VV10 term is added after convergence, and B2GP-PLYP is a double hybrid. Each species has the spin that is lowest in ωB97M-V, unless all three other functionals put another lower. PBE0, and r²SCAN more so, tend to spread a hole or an extra electron too widely, which makes such ions too stable. An anion counts only if it holds its electron, in ωB97M-V and at its own structure, since the energy of one that doesn't depends on the basis.", "CCSD(T)": "On BHandHLYP's determinant of the same state, in x2c-QZVPPall with diffuse s to f functions (on H, x2c-TZVPPall with diffuse s and p). The empty orbitals are cut to the natural ones with fillings over about 10⁻⁴, and MP2 adds the rest. The valence is correlated, with the outer core of groups 1 to 12 and the filled d shell of groups 13 and 14. It isn't extrapolated to a complete basis.", "shared_terms": "Every method's value includes the same spin–orbit shift, from two-component X2C with Boettger's screening, in a split-valence basis, with 30% exact and 70% non-collinear Slater exchange, whose spin part is scaled where a transition metal's spin would otherwise change. In tests that scaling itself lowered a state by up to 0.14 eV (2% of an ionisation energy), and which states had it isn't recorded. The shift can also miss much of a degenerate level's lowering, which matters most in small radicals of heavy metals. Adiabatic values and thresholds are for 0 K, with the same unscaled zero-point energies. Vertical ones have none. An affinity is positive where the anion lies below the neutral.", "neutrals_whose_search_was_refined_in_PBE0-D3(BJ)_in_dft": ["C2H4", "CO"]}, "checks_against_measurements": ["On 24 measured vertical ionisation energies of transition metals' compounds (d⁰ and d¹⁰ halides and oxides, metallocenes and two carbonyls), ωB97M-V is off by a mean of 0.22 eV (2.3%), which passes the limit of 5% that was set beforehand, as do its trends. It had no case like this one, so this counts as unchecked.", "On 23 measured adiabatic ionisation energies of transition metals' compounds (small oxides, carbonyls, Cp compounds and three monofluorides), ωB97M-V is off by a mean of 0.22 eV (2.9%), which passes the limit of 5% that was set beforehand, as do its trends. It had no case like this one, so this counts as unchecked.", "On 36 measured adiabatic electron affinities of transition metals' compounds (mostly oxides and carbonyls, with only two halides), ωB97M-V is off by a mean of 0.20 eV (9.8%), which passes the limit of 12% that was set beforehand, as do its trends. It had no case like this one, so this counts as unchecked.", "On 14 measured vertical detachment energies (two thirds of them of metal halides' closed-shell anions), ωB97M-V is off by a mean of 0.13 eV (2.7%), but that is too few to judge. It gave no value for 1 more. Its mean signed error is -2.0%, and its largest is 0.22 eV. Its differences between related molecules are 17% off, and 5 of the 5 that are clearly not zero have the right sign. The other methods' mean errors are PBE0-D3(BJ) 11.1% on 14, r²SCAN-D4 15.0% on 14, B2GP-PLYP-D3(BJ) 5.4% on 14, CCSD(T) 1.2% on 14.", "On 16 measured thresholds of dissociative ionisation (of halomethanes, three hydrides and three carbonyls), ωB97M-V is off by a mean of 0.25 eV (2.1%), which passes the limit of 3% that was set beforehand, as do its trends. It had no case like this one, so this counts as unchecked.", "Vertical affinities and the other thresholds have no check of their own."], "check_of_the_search": "120 of these molecules, of up to 25 atoms, were drawn at random and calculated again from other starts, with twice the search. Of 63 main-group ones, 59 kept their ionisation energies and adiabatic affinity within 0.05 eV (about 0.5% of an ionisation energy), and in 1 a value changed by over 0.2 eV or only one search found the ion. Of 57 with a transition metal, 54 kept their ionisation energies and adiabatic affinity within 0.05 eV (about 0.5% of an ionisation energy), and in none a value changed by over 0.2 eV or only one search found the ion.", "check_in_a_second_code": "Psi4 1.11 repeated ωB97M-V's single points for 56 small molecules drawn at random, from its own first guess and with no search for the electronic state. Of 99 adiabatic ionisation energies and affinities, 88 agree within 0.02 eV (about 0.2% of an ionisation energy, or 1% of an affinity), and 9 differ by over 0.1 eV. In 8 of those Psi4's total energies are the higher, as they would be if it stopped in a higher state. The median difference is 0.3 meV. ", "doubts": ["Some of these results are doubtful; see the notes after them."], "ionisation": {"vertical_ionisation_energy": {"eV": {"ωB97M-V": 7.87, "PBE0-D3(BJ)": 7.93, "r²SCAN-D4": 8.03, "B2GP-PLYP-D3(BJ)": 8.14, "CCSD(T)": 8.07}, "agreement": "They agree on its sign, and span 0.27 eV (3% of ωB97M-V's).", "of_which_eV": {"spin–orbit": -0.05}}, "adiabatic_ionisation_energy": {"eV": {"ωB97M-V": 7.76, "PBE0-D3(BJ)": 7.65, "r²SCAN-D4": 7.68, "B2GP-PLYP-D3(BJ)": 7.68, "CCSD(T)": 7.64}, "agreement": "They agree on its sign, and span 0.12 eV (2% of ωB97M-V's).", "of_which_eV": {"zero-point": 0.06, "spin–orbit": 0.24}}, "the_ion's_relaxation_from_the_neutral's_structure_in_ωB97M-V_eV": -0.46, "the_orbital_that_is_emptied_in_ωB97M-V": {"percent_on": {"Ir 5d": 55, "Ir 6s": 36, "C 2p": 6}, "rms_radius_Å": 1.5, "without_that_electron_it_is_a": "triplet"}}, "attachment": {"vertical_electron_affinity": {"eV": {"ωB97M-V": 0.79, "PBE0-D3(BJ)": 1.03, "r²SCAN-D4": 1.14, "B2GP-PLYP-D3(BJ)": 1.35, "CCSD(T)": 1.25}, "agreement": "They agree on its sign, and span 0.56 eV (71% of ωB97M-V's).", "of_which_eV": {"spin–orbit": -0.29}}, "adiabatic_electron_affinity": {"eV": {"ωB97M-V": 1.41, "PBE0-D3(BJ)": 1.66, "r²SCAN-D4": 1.77, "B2GP-PLYP-D3(BJ)": 1.91, "CCSD(T)": 1.82}, "agreement": "They agree on its sign, and span 0.50 eV (35% of ωB97M-V's).", "of_which_eV": {"zero-point": 0.02, "spin–orbit": -0.25}}, "anion's_vertical_detachment_energy": {"eV": {"ωB97M-V": 1.79, "PBE0-D3(BJ)": 1.87, "r²SCAN-D4": 1.97, "B2GP-PLYP-D3(BJ)": 2.24, "CCSD(T)": 2.15}, "agreement": "They agree on its sign, and span 0.45 eV (25% of ωB97M-V's).", "of_which_eV": {"spin–orbit": -0.27}}, "the_ion's_relaxation_from_the_neutral's_structure_in_ωB97M-V_eV": -0.55, "the_extra_electron's_orbital_in_the_relaxed_anion_in_ωB97M-V": {"percent_on": {"Ir 5d": 71, "Ir 6s": 24}, "rms_radius_Å": 1.4, "without_that_electron_it_is_a": "doublet"}}, "breaking": {"a_threshold_is": "The least energy that an electron has to bring, for two parts at rest in their lowest forms. An ion can appear later than that, since no barrier or rate of breaking is calculated, and attachment happens only at the molecule's resonances, which aren't calculated either. A negative threshold means that the step gives out energy. To break a bond into neutrals or an ion pair, an electron usually has to excite the molecule first, which can take several eV more than the energy given. Only the breaks that are listed were calculated, and another, such as one within a ligand or the loss of H2 or HX, may need less.", "breaks": [{"parts": [{"species": "Ir(CO)", "name": "carbonyliridium", "spins": {"Ir(CO)": "doublet", "Ir(CO)⁺": "triplet", "Ir(CO)⁻": "singlet"}, "in_ωB97M-V_eV": {"adiabatic ionisation energy": 8.41, "adiabatic electron affinity": 0.89}}, {"species": "C2H4", "name": "ethylene", "spins": {"C2H4": "singlet", "C2H4⁺": "doublet"}, "in_ωB97M-V_eV": {"adiabatic ionisation energy": 10.23}, "notes": ["No form of C2H4⁻ was found that holds its electron and lies less than 1 eV above C2H4, in ωB97X-D3(BJ) and without zero-point energy."]}], "thresholds": [{"bond dissociation energy at 0 K": "Ir(C2H4)(CO) → Ir(CO) + C2H4", "eV": {"ωB97M-V": 1.67, "PBE0-D3(BJ)": 1.76, "r²SCAN-D4": 1.78, "B2GP-PLYP-D3(BJ)": 1.71, "CCSD(T)": 1.59}, "agreement": "They agree on its sign, and span 0.19 eV (11% of ωB97M-V's).", "of_which_eV": {"zero-point": -0.06, "spin–orbit": -0.02}}, {"dissociative ionisation": "e⁻ + Ir(C2H4)(CO) → Ir(CO)⁺ + C2H4 + 2 e⁻", "eV": {"ωB97M-V": 10.08, "PBE0-D3(BJ)": 10.32, "r²SCAN-D4": 10.51, "B2GP-PLYP-D3(BJ)": 10.46, "CCSD(T)": 10.26}, "agreement": "They agree on its sign, and span 0.43 eV (4% of ωB97M-V's).", "of_which_eV": {"zero-point": -0.06, "spin–orbit": -0.05}, "dissociation_energy_of_Ir(C2H4)(CO)⁺_into_these_in_ωB97M-V_eV": 2.32}, {"dissociative ionisation": "e⁻ + Ir(C2H4)(CO) → Ir(CO) + C2H4⁺ + 2 e⁻", "eV": {"ωB97M-V": 11.9, "PBE0-D3(BJ)": 11.97, "r²SCAN-D4": 11.95, "B2GP-PLYP-D3(BJ)": 11.98, "CCSD(T)": 12.05}, "agreement": "They agree on its sign, and span 0.15 eV (1% of ωB97M-V's).", "of_which_eV": {"zero-point": -0.12, "spin–orbit": -0.02}, "dissociation_energy_of_Ir(C2H4)(CO)⁺_into_these_in_ωB97M-V_eV": 4.14}, {"dissociative attachment": "e⁻ + Ir(C2H4)(CO) → Ir(CO)⁻ + C2H4", "eV": {"ωB97M-V": 0.78, "PBE0-D3(BJ)": 0.57, "r²SCAN-D4": 0.51, "B2GP-PLYP-D3(BJ)": 0.22, "CCSD(T)": 0.15}, "agreement": "They agree on its sign, and span 0.63 eV (81% of ωB97M-V's).", "of_which_eV": {"zero-point": -0.06, "spin–orbit": 0.33}, "dissociation_energy_of_Ir(C2H4)(CO)⁻_into_these_in_ωB97M-V_eV": 2.19}, {"ion pair": "e⁻ + Ir(C2H4)(CO) → Ir(CO)⁻ + C2H4⁺ + e⁻", "eV": {"ωB97M-V": 11.01, "PBE0-D3(BJ)": 10.78, "r²SCAN-D4": 10.68, "B2GP-PLYP-D3(BJ)": 10.5, "CCSD(T)": 10.62}, "agreement": "They agree on its sign, and span 0.51 eV (5% of ωB97M-V's).", "of_which_eV": {"zero-point": -0.12, "spin–orbit": 0.33}}]}, {"parts": [{"species": "Ir(C2H4)", "name": "(ethylene)iridium", "spins": {"Ir(C2H4)": "doublet", "Ir(C2H4)⁺": "triplet", "Ir(C2H4)⁻": "singlet"}, "in_ωB97M-V_eV": {"adiabatic ionisation energy": 7.45, "adiabatic electron affinity": 0.48}}, {"species": "CO", "name": "carbon monoxide", "spins": {"CO": "singlet", "CO⁺": "doublet"}, "in_ωB97M-V_eV": {"adiabatic ionisation energy": 14.21}, "notes": ["No form of CO⁻ was found that holds its electron and lies less than 1 eV above CO, in ωB97X-D3(BJ) and without zero-point energy."]}], "thresholds": [{"bond dissociation energy at 0 K": "Ir(C2H4)(CO) → Ir(C2H4) + CO", "eV": {"ωB97M-V": 2.25, "PBE0-D3(BJ)": 2.53, "r²SCAN-D4": 2.71, "B2GP-PLYP-D3(BJ)": 2.47, "CCSD(T)": 2.26}, "agreement": "They agree on its sign, and span 0.46 eV (20% of ωB97M-V's).", "of_which_eV": {"zero-point": -0.08, "spin–orbit": 0.02}}, {"dissociative ionisation": "e⁻ + Ir(C2H4)(CO) → Ir(C2H4)⁺ + CO + 2 e⁻", "eV": {"ωB97M-V": 9.7, "PBE0-D3(BJ)": 10.01, "r²SCAN-D4": 10.27, "B2GP-PLYP-D3(BJ)": 10.12, "CCSD(T)": 9.9}, "agreement": "They agree on its sign, and span 0.57 eV (6% of ωB97M-V's).", "of_which_eV": {"zero-point": -0.07, "spin–orbit": -0.04}, "dissociation_energy_of_Ir(C2H4)(CO)⁺_into_these_in_ωB97M-V_eV": 1.94}, {"dissociative ionisation": "e⁻ + Ir(C2H4)(CO) → Ir(C2H4) + CO⁺ + 2 e⁻", "eV": {"ωB97M-V": 16.47, "PBE0-D3(BJ)": 16.51, "r²SCAN-D4": 16.54, "B2GP-PLYP-D3(BJ)": 16.5, "CCSD(T)": 16.25}, "agreement": "They agree on its sign, and span 0.29 eV (2% of ωB97M-V's).", "of_which_eV": {"zero-point": -0.07, "spin–orbit": 0.02}, "dissociation_energy_of_Ir(C2H4)(CO)⁺_into_these_in_ωB97M-V_eV": 8.71}, {"dissociative attachment": "e⁻ + Ir(C2H4)(CO) → Ir(C2H4)⁻ + CO", "eV": {"ωB97M-V": 1.77, "PBE0-D3(BJ)": 1.89, "r²SCAN-D4": 1.95, "B2GP-PLYP-D3(BJ)": 2.02, "CCSD(T)": 1.37}, "agreement": "They agree on its sign, and span 0.65 eV (37% of ωB97M-V's).", "of_which_eV": {"zero-point": -0.12, "spin–orbit": 0.18}, "dissociation_energy_of_Ir(C2H4)(CO)⁻_into_these_in_ωB97M-V_eV": 3.18}, {"ion pair": "e⁻ + Ir(C2H4)(CO) → Ir(C2H4)⁻ + CO⁺ + e⁻", "eV": {"ωB97M-V": 15.98, "PBE0-D3(BJ)": 15.86, "r²SCAN-D4": 15.78, "B2GP-PLYP-D3(BJ)": 16.05, "CCSD(T)": 15.37}, "agreement": "They agree on its sign, and span 0.68 eV (4% of ωB97M-V's).", "of_which_eV": {"zero-point": -0.12, "spin–orbit": 0.18}}]}], "notes": ["In ωB97M-V the lowest dissociative ionisation here is e⁻ + Ir(C2H4)(CO) → Ir(C2H4)⁺ + CO + 2 e⁻, at 9.70 eV. It's the lowest in the other methods too.", "In ωB97M-V the lowest dissociative attachment here is e⁻ + Ir(C2H4)(CO) → Ir(CO)⁻ + C2H4, at 0.78 eV. It's the lowest in the other methods too."]}, "structures": [{"species": "Ir(C2H4)(CO)", "spin": "doublet", "⟨S²⟩_in_ωB97M-V": 0.76, "starts_relaxed": {"by the learned potential": 24, "by DFT": 3}, "in_ωB97X-D3(BJ)": {"parts": [{"part": "Ir", "count": 1, "Hirshfeld_charge_e": 0.01, "Hirshfeld_spin": 1.02}, {"part": "C2H4", "count": 1, "distances_Å": {"Ir–C": [2.177, 2.192]}, "Hirshfeld_charge_e": 0.03, "Hirshfeld_spin": 0.0}, {"part": "CO", "count": 1, "distances_Å": {"Ir–C": 1.886}, "Hirshfeld_charge_e": -0.04, "Hirshfeld_spin": -0.02}], "angles_degrees": {"C–Ir–C2H4": [165]}, "zero_point_energy_eV": 1.677, "atoms_Å": "Ir 0.000 0.000 0.000; C 1.646 0.870 1.128; C 1.604 1.490 -0.106; H 2.341 0.060 1.327; H 1.203 1.332 2.005; H 1.134 2.463 -0.221; H 2.276 1.185 -0.902; C -1.414 -1.248 -0.025; O -2.266 -2.007 -0.023"}}, {"species": "Ir(C2H4)(CO)⁺", "spin": "singlet", "spins_relaxed": ["singlet", "triplet"], "electronic_energies_of_other_low_spins_over_this_one_eV": {"triplet": {"ωB97M-V": 0.25, "PBE0-D3(BJ)": 0.5, "r²SCAN-D4": 0.6, "B2GP-PLYP-D3(BJ)": 0.65}}, "starts_relaxed": {"by the learned potential": 36, "by DFT": 3}, "in_ωB97X-D3(BJ)": {"parts": [{"part": "Ir", "count": 1, "Hirshfeld_charge_e": 0.53}, {"part": "C2H4", "count": 1, "distances_Å": {"Ir–C": [2.076, 2.076]}, "Hirshfeld_charge_e": 0.29}, {"part": "CO", "count": 1, "distances_Å": {"Ir–C": 1.806}, "Hirshfeld_charge_e": 0.18}], "angles_degrees": {"C–Ir–C2H4": [93]}, "zero_point_energy_eV": 1.736, "atoms_Å": "Ir 0.000 0.000 0.000; C 0.354 2.027 -0.275; C -0.127 1.786 1.050; H -0.279 2.502 -1.016; H 1.421 2.158 -0.449; H 0.575 1.733 1.881; H -1.132 2.074 1.336; C -1.700 0.131 -0.595; O -2.763 0.253 -0.961"}}, {"species": "Ir(C2H4)(CO)⁻", "spin": "singlet", "spins_relaxed": ["singlet", "triplet"], "starts_relaxed": {"by the learned potential": 22, "by DFT": 3}, "in_ωB97X-D3(BJ)": {"parts": [{"part": "Ir", "count": 1, "Hirshfeld_charge_e": -0.23}, {"part": "C2H4", "count": 1, "distances_Å": {"Ir–C": [2.022, 2.139]}, "Hirshfeld_charge_e": -0.41}, {"part": "CO", "count": 1, "distances_Å": {"Ir–C": 1.817}, "Hirshfeld_charge_e": -0.36}], "angles_degrees": {"C–Ir–C2H4": [134]}, "zero_point_energy_eV": 1.655, "atoms_Å": "Ir 0.000 0.000 0.000; C 1.436 0.373 1.373; C 1.666 1.312 0.283; H 2.137 -0.454 1.514; H 1.051 0.751 2.323; H 1.440 2.365 0.451; H 2.531 1.156 -0.362; C -1.117 -1.342 0.500; O -1.743 -2.221 0.969"}}], "notes_on_the_results": {"doubts": ["ωB97M-V is 0.63 eV from CCSD(T) for e⁻ + Ir(C2H4)(CO) → Ir(CO)⁻ + C2H4 (and over 0.35 eV for the anion's vertical detachment energy, the adiabatic electron affinity, the vertical electron affinity and 3 more thresholds), so the main value is unsure.", "The spin–orbit shift, which is only rough for a transition metal's ions, is 0.33 eV for e⁻ + Ir(C2H4)(CO) → Ir(CO)⁻ + C2H4 (and over 0.3 eV for 1 more threshold).", "The triplet of Ir(C2H4)⁻ lies too close to its singlet to be sure of its spin.", "In ωB97M-V, Ir(C2H4)⁻ is a mixture of spins (⟨S²⟩ is 0.20, against 0.00 for a pure singlet), and no energy is corrected for that."]}, "run_times": ["search over shapes, conformers and spins, with the learned potential OrbMol-v2, 3 runs (3 to 9 atoms): 11 to 26 s each on 4 vCPUs (AMD EPYC, Intel Xeon).", "ωB97X-D3(BJ) relaxations of a neutral species, with its vibrations, and its single points in four functionals and with spin–orbit coupling, and its ions at that structure, its Hartree–Fock orbitals and its dipole in small fields, in PySCF (9 atoms): 1,201 s on 8 vCPUs (AMD EPYC).", "CCSD(T) in a quadruple-zeta basis, in PySCF, 6 runs (9 atoms): 303 to 1,571 s each on 16 vCPUs (AMD EPYC).", "search over the ions' shapes, conformers and spins, with the learned potential OrbMol-v2, 4 runs (3 to 9 atoms): 16 to 49 s each on 4 vCPUs (AMD EPYC).", "ωB97X-D3(BJ) relaxations of a cation, with its vibrations, and its single points in four functionals and with spin–orbit coupling, in PySCF (9 atoms): 495 s on 8 vCPUs (AMD EPYC).", "ωB97X-D3(BJ) relaxations of an anion, with its vibrations, and its single points in four functionals and with spin–orbit coupling, in PySCF (9 atoms): 800 s on 8 vCPUs (AMD EPYC).", "ωB97X-D3(BJ) relaxations of a neutral species, with its vibrations, and its single points in four functionals and with spin–orbit coupling, and its ions at that structure, its Hartree–Fock orbitals and its dipole in small fields, in PySCF, 4 runs (2 to 7 atoms): 21 to 1,186 s each on 4 vCPUs (AMD EPYC).", "CCSD(T) in a quadruple-zeta basis, in PySCF, 12 runs (3 to 7 atoms): 80 to 526 s each on 8 vCPUs (AMD EPYC, Intel Xeon).", "ωB97X-D3(BJ) relaxations of a cation, with its vibrations, and its single points in four functionals and with spin–orbit coupling, in PySCF, 4 runs (2 to 7 atoms): 26 to 849 s each on 4 vCPUs (AMD EPYC).", "ωB97X-D3(BJ) relaxations of an anion, with its vibrations, and its single points in four functionals and with spin–orbit coupling, in PySCF, 2 runs (3 to 7 atoms): 484 to 897 s each on 4 vCPUs (AMD EPYC).", "CCSD(T) in a quadruple-zeta basis, in PySCF, 4 runs (2 to 6 atoms): 7 to 25 s each on 4 vCPUs (AMD EPYC).", "ωB97X-D3(BJ) relaxations of an anion, in PySCF, 2 runs (2 to 6 atoms): 14 to 246 s each on 4 vCPUs (AMD EPYC, Intel Xeon)."]}